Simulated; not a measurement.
{"formula": "BaCu2Sn", "space_group": "P6_3/mmc", "property": "relaxed structure and formation energy", "method": {"name": "r²SCAN", "program": "dft", "known_error": "On alloys and other crystals with few anions or none in our tests, it missed measured formation enthalpies by 0.05 eV per atom and volumes by 1.5% on average. Its competing phases and elements may have used any of our builds. Put on one zero, their energies agreed within 0.13 meV per atom in nine of ten, but about one magnetic run in fifty ended in another state."}, "notes": ["A learned potential took the relaxation's first steps, and DFT finished it. No distortion of lower symmetry was looked for, except any that an order of spins or orbitals brings, so the crystal may be unstable against one.", "The values with spin–orbit coupling rest on a further run, with no atom moved. All the others leave it out.", "The hull is built from a list of measured and predicted phases of these elements, in the same method. Most of those were relaxed by a learned potential and then loosely by DFT, which in a few left the potential's cell as it was.", "In our tests the cohesive energies of 22 transition metals missed by 0.4 eV per atom on average, and a compound carries its elements' errors in proportion.", "The states at the Fermi level are averaged over about 0.1 eV.", "The formation energy is relative to bcc Ba, fcc Cu and grey Sn.", "Our list of phases has no other structure of this formula, so none was compared.", "r²SCAN puts grey tin, the reference for Sn, about 0.1 eV per atom too far below white tin, the metal (against the real difference in Mehl et al., arXiv:2010.07168). So a metal's formation energy can be about 0.1 eV too high for each Sn atom, as our fit to measured intermetallics also finds, with a wide scatter. That changes its energy above the hull only where elemental Sn is a competing phase."], "values": {"formation_energy_eV_per_atom": -0.285, "energy_above_hull_meV_per_atom": 138, "cohesive_energy_eV_per_atom": 3.56, "band_gap_eV": 0.0, "states_at_fermi_level_per_eV_per_atom": 0.36, "unenhanced_sommerfeld_coefficient_mJ_per_K2_per_mol_of_atoms": 0.84, "density_g_per_cm3": 6.4, "volume_Å3_per_atom": 24.84, "magnetic_order": "none", "formation_energy_with_spin_orbit_eV_per_atom": -0.285, "band_gap_with_spin_orbit_eV": 0.0, "states_at_fermi_level_with_spin_orbit_per_eV_per_atom": 0.36, "dimensions_of_bonding": 3, "is_polar": false, "nearest_neighbours_Å": {"Cu–Sn": 2.62, "Ba–Cu": 3.19}, "neighbours": {"Ba": "8 Cu (2 at 3.19 and 6 at 3.59 Å, the nearest two 180° apart) and 6 Sn at 3.84 Å", "Cu": "3 Sn at 2.62 Å, 3 Cu at 2.69 Å and 4 Ba (1 at 3.19 and 3 at 3.59 Å)", "Sn": "6 Cu at 2.62 Å and 6 Ba at 3.84 Å [icosahedron]"}, "lowest_mixture_of_other_formulas": [{"formula": "BaSn", "space_group": "Cmcm", "share_of_atoms": 0.5, "formation_energy_eV_per_atom": -0.846, "structure_is_from": "the Materials Project"}, {"formula": "Cu", "share_of_atoms": 0.5}], "energy_above_that_mixture_meV_per_atom": 138}, "structure": {"cell": {"a": 4.498, "c": 11.341}, "sites": [["Ba", "2c", "1/3", "2/3", 0.25], ["Cu", "4f", "1/3", "2/3", 0.5315], ["Sn", "2a", 0, 0, 0]], "relaxed_in": "r²SCAN", "before_relaxation": {"source": "a calculated one from the Alexandria database", "space_group": "P6_3/mmc", "cell": {"a": 4.541, "c": 11.403}, "sites": [["Ba", "2c", "1/3", "2/3", 0.25], ["Cu", "4f", "1/3", "2/3", 0.5351], ["Sn", "2a", 0, 0, 0]]}}, "notes_on_the_results": {"notes": ["No lower state came from starting with parallel spins."]}, "run_times": {"relaxation_and_ground_state": ["The learned potential PET-MAD, first guess at the structure, which DFT may not use (8 atoms): 13 s on 4 vCPUs (AMD EPYC).", "r²SCAN single point, 5 runs (8 atoms): from 14 s (256 k-points, light settings) to 25 s (605 k-points) on 4 vCPUs (Intel Xeon), summing to 1.7 min.", "r²SCAN relaxation (8 atoms, 256 k-points, 5 steps): 23 s on 4 vCPUs (Intel Xeon).", "r²SCAN relaxation (8 atoms, 605 k-points, 4 steps): 4 s on 16 vCPUs (AMD EPYC).", "r²SCAN single point with band energies (8 atoms, 324 k-points, bands at 120 k-points): 5 s on 16 vCPUs (AMD EPYC).", "r²SCAN single point with density of states (8 atoms, 147 k-points, 1,176-point k-mesh for the density of states): 31 s on 4 vCPUs (Intel Xeon).", "r²SCAN+SOC single point with density of states (8 atoms, 147 k-points, 1,176-point k-mesh for the density of states): 19 s on 16 vCPUs (Intel Xeon).", "Together these used 19 vCPU-minutes."]}}